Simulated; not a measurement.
{"formula": "Ca3AuN", "space_group": "Pm-3m", "property": "surface energy and work function", "of": {"face": "(1 1 1)", "terminations": ["N, with Ca3Au at 1.39 Å beneath it as cut", "Ca3Au, with N at 1.39 Å beneath it as cut"]}, "method": {"name": "r²SCAN on a slab", "program": "dft"}, "notes": ["The cut breaks 15.0 Ca–Au (3.40 Å) and 7.5 Ca–N (2.40 Å) bonds per nm², for the two new faces together.", "The slab's two sides differ, so its energy and stress are their means, and any pair of numbers is in the order of the terminations.", "The slab is bare and stoichiometric. A learned potential (PET-OMat) chose its cut and starting positions, from which r²SCAN relaxed it, with its middle held.", "The values leave out spin–orbit coupling."], "caution": "Some of these results are doubtful; see the notes after them.", "values": {"mean_surface_energy_J_per_m2": null, "work_function_eV": null}, "structure": {"cell": {"a": 4.804}, "sites": [["Ca", "3c", 0, 0.5, 0.5], ["Au", "1a", 0, 0, 0], ["N", "1b", 0.5, 0.5, 0.5]], "relaxed_in": "r²SCAN", "starting_structure": "a measured one from the Crystallography Open Database", "slab": {"atoms": 30, "thickness_A": 16.6, "surface_cell": {"a": 6.79, "b": 6.79, "gamma": 60.0}}}, "ground_state": {"method": "r²SCAN", "program": "dft", "energy_above_hull_meV_per_atom": 34, "magnetic_order": "none"}, "notes_on_the_results": {"notes": ["More than 3.5 Å below the face, neighbouring atoms move 0.5 Å against each other as the slab relaxes, so it may no longer be a piece of this crystal. So its figures are unreliable, and none is given as a value.", "The remaining notes are on the crystal's structure and ground state.", "Spin–orbit coupling takes the ground state's density of states at the Fermi level from 0.49 to 0.38 per eV per atom."], "on_the_method": {"known_error": "None applies, since it gives no value."}}, "run_times": {"this_property": ["The learned potential PET-OMat, first guess at the structure, which DFT may not use (5 atoms): 11 s on 4 vCPUs (AMD EPYC).", "The learned potential PET-OMat, screening and relaxations of candidate slabs, 3 runs (at most 112 atoms): from 36 s (1 face) to 5.0 min (7 faces) on 16 vCPUs, summing to 7.2 min.", "r²SCAN relaxation in a fixed cell, 4 runs (cell with vacuum): from 15 s (15 atoms, 64 k-points, 4 steps) to 3.9 min (30 atoms, 36 k-points, 10 steps) on 16 vCPUs (AMD EPYC), summing to 8.9 min.", "r²SCAN single point, 4 runs: from 18 s (5 atoms, 1,536 k-points) to 39 s (5 atoms, 1,920 k-points) on 4 vCPUs (AMD EPYC), summing to 1.9 min.", "r²SCAN single point, 4 runs: from 22 s (10 atoms, 960 k-points) to 1.8 min (30 atoms, 64 k-points, cell with vacuum) on 16 vCPUs (AMD EPYC), summing to 5.1 min.", "Together these used 5.8 vCPU-hours.", "These runs were for 4 cuts of its faces together."]}}